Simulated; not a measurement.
{"formula": "YMgIn", "space_group": "P-62m", "property": "shifts of the vibrations at Γ with pressure", "method": {"name": "harmonic modes at Γ, from force constants by perturbation theory in r²SCAN, in cells with 2% less and more volume, with the shape and atoms relaxed", "program": "The DFT code, with our own scripts for the modes and their slopes", "known_error": "In our only test on a metal, Sb, the slope was nearly twice the measured one, while in 14 insulators without moments, half of 62 measured slopes, all under 10 cm⁻¹ per GPa, were met within 0.4."}, "notes": ["A Grüneisen parameter is −d ln ν/d ln V, and a slope is that times the frequency over the bulk modulus, both at zero pressure and 0 K.", "In our tests, two codes' Grüneisen parameters differed by up to 0.15 for lines above 170 cm⁻¹, and mostly by up to 0.4 for those from 90 to 150, and none under 90 was compared. For a line near 90 cm⁻¹ that pressure softens fast, they were −5.9 and −4.4.", "In our tests on 20 non-magnetic metals in r²SCAN, 1.5 times the k-points along each axis changed the highest line's Grüneisen parameter by 3% or less in 18, and by 10 and 14% in the other two.", "The k-points can move a metal's low modes far: in our tests a denser mesh raised one by half in one metal, and made a large imaginary one real in another."], "caution": "Some of these results are doubtful; see the notes after them.", "values": {"highest_mode_slope_cm-1_per_GPa": 7.4, "highest_mode_gruneisen_parameter": 1.55, "least_gruneisen_parameter_of_modes_from_50_cm-1": 1.1, "modes": [{"frequency_cm-1": 94, "symmetry": "A2″", "allowed_in": "infrared", "gruneisen_parameter": 1.1, "slope_cm-1_per_GPa": 1.8, "kinetic_energy_and_motion": "In 85%"}, {"frequency_cm-1": 95, "symmetry": "E′", "allowed_in": "Raman and infrared", "gruneisen_parameter": 1.2, "slope_cm-1_per_GPa": 1.9, "kinetic_energy_and_motion": "In 80%, Y 20%"}, {"frequency_cm-1": 97, "symmetry": "A1′", "allowed_in": "Raman", "gruneisen_parameter": 1.5, "slope_cm-1_per_GPa": 2.5, "kinetic_energy_and_motion": "Y 99%"}, {"frequency_cm-1": 107, "symmetry": "E′", "allowed_in": "Raman and infrared", "gruneisen_parameter": 1.1, "slope_cm-1_per_GPa": 2.0, "kinetic_energy_and_motion": "In 87%"}, {"frequency_cm-1": 110, "symmetry": "A1″", "allowed_in": "neither Raman nor infrared", "gruneisen_parameter": 1.7, "slope_cm-1_per_GPa": 3.2, "kinetic_energy_and_motion": "In 100%"}, {"frequency_cm-1": 122, "symmetry": "E″", "allowed_in": "Raman", "gruneisen_parameter": 1.7, "slope_cm-1_per_GPa": 3.6, "kinetic_energy_and_motion": "Y 98%"}, {"frequency_cm-1": 124, "symmetry": "E′", "allowed_in": "Raman and infrared", "gruneisen_parameter": 1.8, "slope_cm-1_per_GPa": 3.7, "kinetic_energy_and_motion": "Y 65%, In 34%"}, {"frequency_cm-1": 140, "symmetry": "E′", "allowed_in": "Raman and infrared", "gruneisen_parameter": 1.7, "slope_cm-1_per_GPa": 4.2, "kinetic_energy_and_motion": "Y 67%, In 29%"}, {"frequency_cm-1": 140, "symmetry": "A2′", "allowed_in": "neither Raman nor infrared", "gruneisen_parameter": 1.6, "slope_cm-1_per_GPa": 3.9, "kinetic_energy_and_motion": "Y 81%, Mg 19%"}, {"frequency_cm-1": 149, "symmetry": "A2″", "allowed_in": "infrared", "gruneisen_parameter": 1.9, "slope_cm-1_per_GPa": 4.7, "kinetic_energy_and_motion": "Y 54%, In 46%"}, {"frequency_cm-1": 189, "symmetry": "A2′", "allowed_in": "neither Raman nor infrared", "gruneisen_parameter": 1.31, "slope_cm-1_per_GPa": 4.3, "kinetic_energy_and_motion": "Mg 81%, Y 19%"}, {"frequency_cm-1": 202, "symmetry": "E″", "allowed_in": "Raman", "gruneisen_parameter": 1.46, "slope_cm-1_per_GPa": 5.1, "kinetic_energy_and_motion": "Mg 98%"}, {"frequency_cm-1": 210, "symmetry": "E′", "allowed_in": "Raman and infrared", "gruneisen_parameter": 1.47, "slope_cm-1_per_GPa": 5.3, "kinetic_energy_and_motion": "Mg 82%"}, {"frequency_cm-1": 229, "symmetry": "A2″", "allowed_in": "infrared", "gruneisen_parameter": 1.61, "slope_cm-1_per_GPa": 6.3, "kinetic_energy_and_motion": "Mg 78%, In 18%"}, {"frequency_cm-1": 248, "symmetry": "E′", "allowed_in": "Raman and infrared", "gruneisen_parameter": 1.53, "slope_cm-1_per_GPa": 6.5, "kinetic_energy_and_motion": "Mg 92%"}, {"frequency_cm-1": 277, "symmetry": "A1′", "allowed_in": "Raman", "gruneisen_parameter": 1.55, "slope_cm-1_per_GPa": 7.4, "kinetic_energy_and_motion": "Mg 99%"}], "bulk_modulus_GPa": 58, "percent_change_of_axes_for_1_percent_of_volume": {"a": 0.36, "c": 0.28}}, "structure": {"cell": {"a": 7.523, "c": 4.666}, "sites": [["Y", "3f", 0.4341, 0, 0], ["Mg", "3g", 0.7587, 0, 0.5], ["In", "1a", 0, 0, 0], ["In", "2d", "1/3", "2/3", 0.5]], "relaxed_in": "r²SCAN", "starting_structure": "a calculated one from the Materials Project"}, "ground_state": {"method": "r²SCAN", "program": "dft", "energy_above_hull_meV_per_atom": 0, "magnetic_order": "none"}, "notes_on_the_results": {"notes": ["If it's really a metal, free electrons largely hide the infrared lines.", "A separate calculation of its harmonic spectrum, by frozen waves, found no imaginary mode at its own wavevectors."]}, "run_times": {"this_property": ["r²SCAN relaxation in a fixed cell, 5 runs (9 atoms, 539 k-points): from 9 s (1 step) to 15 s (3 steps) on 16 vCPUs (AMD EPYC), summing to 60 s.", "r²SCAN DFPT Γ-point phonons with their ground state, 3 runs (9 atoms, 539 k-points): 9.2 to 9.9 min each on 16 vCPUs (AMD EPYC), summing to 28 min.", "Together these used 7.8 vCPU-hours."]}}